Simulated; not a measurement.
{"formula": "GdTbCu2O4", "space_group": "P-3m1", "property": "effective masses", "method": {"name": "r²SCAN without spin–orbit coupling or phonons, as the bare bands' conductivity masses, averaged over each edge's carriers at 300 K", "program": "Our DFT code and BoltzTraP2 26.3.1", "known_error": "We have no test on magnets or on bands as narrow as its holes', whose masses depend strongly on the functional, and whose real carriers often hop as small polarons."}, "notes": ["A carrier's mass is the harmonic mean over directions.", "The distance to the next band is the least at one k-point, among the states within 0.1 eV of the edge.", "The masses are averaged over magnetic domains.", "Spin–orbit coupling on its heavy atoms can change the masses markedly.", "Real 4f levels, which are left out, can lie within the gap, and then take the place of a band edge.", "The moments are held in their order, which a real crystal may have lost at 300 K. Another order, even of nearly the same energy, can halve or double a heavy mass.", "The magnetic cell is 4 times as large as the crystal's primitive cell. That folds the bands, so the next band can be the same one, brought from another wavevector.", "The remaining notes are on the crystal's structure and ground state.", "Tb is calculated as trivalent, with its 4f electrons held in the core, so their moment and levels are left out. Its PAW file is pslibrary's, regenerated with an added f projector that was set by agreement with VASP.", "r²SCAN binds monovalent Cu in oxides too weakly against divalent Cu and the metal, by about 0.1 eV for each Cu atom in our test against measurement. So it makes Cu₂O unstable against CuO and Cu, though the real one is stable. Tb's filled 4f level can really lie above the anions' bands, and narrow the gap greatly.", "The gap in r²SCAN is usually too narrow, unless a real 4f level lies inside it.", "r²SCAN can choose the wrong magnetic order, or give one to a crystal that really has none."], "structure": {"cell": {"a": 3.586, "c": 11.331}, "sites": [["Gd", "1a", 0, 0, 0], ["Tb", "1b", 0, 0, 0.5], ["Cu", "2d", "1/3", "2/3", 0.2512], ["O", "2d", "1/3", "2/3", 0.092], ["O", "2d", "1/3", "2/3", 0.4105]], "relaxed_in": "r²SCAN", "starting_structure": "a calculated one from the Open Quantum Materials Database"}, "values": {"electron_mass_mₑ": 0.92, "electron_masses_by_direction_mₑ": {"in the ab plane": 0.85, "along c": 1.1}, "electron_density_of_states_mass_mₑ": 1.9, "effective_density_of_conduction_states_at_300_K_per_cm3": 6.7e+19, "distance_to_the_next_conduction_band_of_its_spin_eV": 0.0, "hole_mass_mₑ": 4.7, "hole_masses_by_direction_mₑ": {"in the ab plane": 3.6, "along c": 12}, "hole_density_of_states_mass_mₑ": 14, "effective_density_of_valence_states_at_300_K_per_cm3": 1.3e+21, "distance_to_the_next_valence_band_of_its_spin_eV": 0.0}, "ground_state": {"method": "r²SCAN", "program": "our DFT code", "energy_above_hull_meV_per_atom": 23, "magnetic_order_without_the_4f_moments_of_Tb": "antiferromagnetic"}, "run_times": {"this_property": ["Our DFT code, r²SCAN single point with band energies, 11 runs (32 atoms, 144 k-points, spin-polarised): from 80 s (bands at 90 k-points) to 5.8 min (bands at 160 k-points) on 16 vCPUs, summing to 37 min.", "BoltzTraP2, band interpolation and Boltzmann transport (32 atoms, 54 bands, 607 irreducible k-points): 34 s on 4 vCPUs (AMD EPYC).", "Together these used 9.9 vCPU-hours."]}}